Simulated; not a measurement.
{"formula": "AuSn2S", "space_group": "R-3m", "property": "Bader charges", "method": {"name": "r²SCAN, with Bader's analysis of the density", "program": "our DFT code", "known_error": "In our tests on over 100 crystals, our DFT code's and VASP's mean charges of an element differed by 0.01 e in the median, and by about 0.3 e at most, in perchlorates, where our DFT code's match a calculation with all the electrons."}, "notes": ["A Bader charge is not an oxidation state: in a salt it's usually smaller, and in an alloy it also counts how the atoms share the space.", "Our own script averages the atoms' charges, and gives any maximum of the density on a bond between two like atoms of a non-metal or metalloid to those atoms.", "Electrons between the atoms, as in an electride, count as an atom's unless the density has a maximum there.", "The values leave out spin–orbit coupling."], "structure": {"cell": {"a": 3.834, "c": 21.564}, "sites": [["Au", "3a", 0, 0, 0], ["Sn", "6c", 0, 0, 0.2509], ["S", "3b", 0, 0, 0.5]], "relaxed_in": "r²SCAN", "starting_structure": "a calculated one from the Alexandria database"}, "values": {"mean_charges_e": {"Au": -0.87, "Sn": 0.92, "S": -0.98}, "mean_basin_volumes_Å3": {"Au": 25.9, "Sn": 20.6, "S": 24.4}}, "ground_state": {"method": "r²SCAN", "program": "our DFT code", "energy_above_hull_meV_per_atom": 102, "magnetic_order": "none"}, "run_times": {"this_property": ["Our DFT code, r²SCAN single point with Bader charges (4 atoms, 2,700 k-points): 19 s on 4 vCPUs (AMD EPYC)."]}}